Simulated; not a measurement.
{"formula": "Hf6TiIn", "space_group": "P4/mmm", "property": "electric field gradients and quadrupole couplings", "method": {"name": "r²SCAN", "program": "dft", "known_error": "In our tests on 74 crystals, 83 quadrupole couplings of various elements lay typically 10% from the measured ones, and within 25% four times in five, though small ones can be far off."}, "notes": ["The gradients are for atoms at rest. Vzz is the tensor's principal value of largest size. A coupling is the size of eQVzz/h, for the isotope's tabulated quadrupole moment Q (Stone, IAEA, INDC(NDS)-0833, 2021). A site's number counts its element's sites in the structure's order.", "Spin–orbit coupling is left out, which can move the gradients at and beside Hf and In. In our tests it moved some heavy elements' by next to nothing, and Bi's in Bi₂Se₃ by over half."], "caution": "Some of these results are doubtful; see the notes after them.", "values": {"sites": {"Hf1": {"Vzz_1e21_V_per_m2": 8.28, "asymmetry": 0.0, "isotope": "177Hf", "quadrupole_coupling_size_MHz": 675, "highest_NQR_line_MHz": 145}, "Hf2": {"Vzz_1e21_V_per_m2": -16.8, "asymmetry": 0.0, "isotope": "177Hf", "quadrupole_coupling_size_MHz": 1366, "highest_NQR_line_MHz": 293}, "Hf3": {"Vzz_1e21_V_per_m2": 5.32, "asymmetry": 0.65, "isotope": "177Hf", "quadrupole_coupling_size_MHz": 434, "highest_NQR_line_MHz": 88.7}, "Ti": {"Vzz_1e21_V_per_m2": -3.34, "asymmetry": 0.0, "isotope": "49Ti", "quadrupole_coupling_size_MHz": 20.0, "highest_NQR_line_MHz": 4.28}, "In": {"Vzz_1e21_V_per_m2": 4.56, "asymmetry": 0.0, "Vzz_axis": "along c", "isotope": "115In", "quadrupole_coupling_size_MHz": 85.2, "highest_NQR_line_MHz": 14.2}}}, "structure": {"cell": {"a": 4.384, "c": 8.912}, "sites": [["Hf", "1a", 0, 0, 0], ["Hf", "1b", 0, 0, 0.5], ["Hf", "4i", 0, 0.5, 0.2434], ["Ti", "1c", 0.5, 0.5, 0], ["In", "1d", 0.5, 0.5, 0.5]], "relaxed_in": "r²SCAN", "starting_structure": "a calculated one from the Alexandria database"}, "ground_state": {"method": "r²SCAN", "program": "dft", "energy_above_hull_meV_per_atom": 46, "magnetic_order": "none"}, "notes_on_the_results": {"notes": ["By Löwdin's projections, In's p orbital along the axis of Vzz holds 0.89 electrons, and the two across it 0.92 each on average. These counts move charge from anions to cations, so they compare only between sites with like neighbours, and to about 0.03 electron. In our tests an imbalance of under 0.2 electron followed the gradient poorly.", "At Hf1, Hf2, Hf3 and Ti, a coarser mesh of k-points may change the gradient by up to a quarter, or by 0.04 × 10²¹ V/m² where it is small."]}, "run_times": {"this_property": ["r²SCAN single point with electric field gradients (8 atoms, 2,366 k-points): 20 s on 16 vCPUs (AMD EPYC).", "r²SCAN single point with electric field gradients (8 atoms, 1,000 k-points): 73 s on 4 vCPUs (Intel Xeon).", "r²SCAN single point (8 atoms, 512 k-points): 38 s on 4 vCPUs (Intel Xeon).", "Together these used 13 vCPU-minutes."]}}